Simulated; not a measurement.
{"series": "dissociative adsorption, as the site's atoms change (reaction: B₂H₆(g) → BH₃* + BH₃(g); crystal: Ge; face: (001)-2×1; cover of the other sites: H; site: the two atoms of one dimer)", "what_changes": "the site's atoms", "about": "These values are gathered from the members' own records, and the series may have further members that aren't given here. A pair of members is compared in the methods that have both. The methods disagree on it if two put it in opposite orders, each by more than any stated margin, and it's otherwise too close to tell if one is within that margin. Signs are counted likewise. A percentage is null where the mean size is within the margin. Agreement between methods doesn't show that they're right.", "quantities": [{"quantity": "the largest rise on the whole way from the reactants to the products, any desorption included, in eV", "methods_and_checks": [{"for": ["at the two atoms of one dimer (bare Ge and bare B)", "at the two atoms of one dimer (bare Ge and bare P)", "at the two atoms of one dimer (bare Ge and bare Sn)"], "about": "Plane-wave PAW DFT on slabs in the DFT code, with no zero-point terms. A learned potential proposed the structures, r²SCAN+rVV10 converged them, and any other method is a single point on those. This sort of step missed our check against measurements. Against 3 measured activation energies of hydrides' and HCl's sticking on Si(001) and Ge(001), with zero-point terms added and the lowest of our mechanisms for each, r²SCAN+rVV10 was off by 0.33 eV on average (98% of their mean size), and too low in each. On the same structures the error was 0.26 eV (77%) in HSE06-D3(BJ), 0.21 eV (62%) in rev-vdW-DF2, 0.19 eV (57%) in RPBE. An apparent activation energy of sticking is only a rough measure of the saddle's energy from the gas. RPBE has no dispersion term, so can put a state that dispersion binds, as it does a large adsorbed molecule, far too high. The methods' agreement is therefore also counted without it."}, {"for": ["at the two atoms of one dimer (bare Ge and bare Ga)", "at the two atoms of one dimer (bare Ge and bare Ge)", "at the two atoms of one dimer (bare Ge and bare Si)"], "about": "Plane-wave PAW DFT on slabs in the DFT code, with no zero-point terms. A learned potential proposed the structures, r²SCAN+rVV10 converged them, and any other method is a single point on those. This sort of step missed our check against measurements. Against 3 measured activation energies of hydrides' and HCl's sticking on Si(001) and Ge(001), with zero-point terms added and the lowest of our mechanisms for each, r²SCAN+rVV10 was off by 0.33 eV on average (98% of their mean size), and too low in each. On the same structures the error was 0.26 eV (77%) in HSE06-D3(BJ), 0.21 eV (62%) in rev-vdW-DF2, 0.19 eV (57%) in RPBE. An apparent activation energy of sticking is only a rough measure of the saddle's energy from the gas. RPBE has no dispersion term, so can put a state that dispersion binds, as it does a large adsorbed molecule, far too high. The methods' agreement is therefore also counted without it. A value “on a cluster” is a hybrid's on the slab, corrected to the named method on a cluster that is cut from it, and so isn't independent of that hybrid's."}], "members": [{"member": "at the two atoms of one dimer (bare Ge and bare B)", "note": "No saddle was found. Its own record lists a doubt. Its path starts with one bond already parted, for which no saddle was located.", "r²SCAN+rVV10": 0.61, "HSE06-D3(BJ)": 0.66, "rev-vdW-DF2": 0.58, "RPBE": 0.33}, {"member": "at the two atoms of one dimer (bare Ge and bare Ga)", "r²SCAN+rVV10": 0.99, "HSE06-D3(BJ)": 1.1, "rev-vdW-DF2": 1.04, "RPBE": 0.9, "ωB97M-V on a cluster": 0.98}, {"member": "at the two atoms of one dimer (bare Ge and bare Ge)", "r²SCAN+rVV10": 0.9, "HSE06-D3(BJ)": 1.04, "rev-vdW-DF2": 1.1, "RPBE": 0.99, "ωB97M-V on a cluster": 0.93}, {"member": "at the two atoms of one dimer (bare Ge and bare P)", "note": "Its value was withheld."}, {"member": "at the two atoms of one dimer (bare Ge and bare Si)", "r²SCAN+rVV10": 0.61, "HSE06-D3(BJ)": 0.65, "rev-vdW-DF2": 0.71, "RPBE": 0.63, "ωB97M-V on a cluster": 0.49}, {"member": "at the two atoms of one dimer (bare Ge and bare Sn)", "note": "No path was found."}], "agreement": {"margin": 0.03, "all methods but RPBE and ωB97M-V on a cluster": {"on_each_member's_sign": {"agree": 4, "disagree": 0}, "on_each_pair's_order": {"agree": 4, "disagree": 1, "too_close_to_tell": 1}}, "all methods": {"on_each_member's_sign": {"agree": 4, "disagree": 0}, "on_each_pair's_order": {"agree": 4, "disagree": 1, "too_close_to_tell": 1}}, "HSE06-D3(BJ) against r²SCAN+rVV10": {"on_each_member's_sign": {"agree": 4, "disagree": 0}, "on_each_pair's_order": {"agree": 5, "disagree": 0, "too_close_to_tell": 1}, "mean_difference": 0.085, "mean_absolute_difference_as_percent_of_the_mean_size": 10.9, "mean_absolute_difference_in_changes_between_members_as_percent_of_their_mean_size": 25.2}, "rev-vdW-DF2 against r²SCAN+rVV10": {"on_each_member's_sign": {"agree": 4, "disagree": 0}, "on_each_pair's_order": {"agree": 4, "disagree": 1, "too_close_to_tell": 1}, "mean_difference": 0.08, "mean_absolute_difference_as_percent_of_the_mean_size": 12.2, "mean_absolute_difference_in_changes_between_members_as_percent_of_their_mean_size": 51.7}, "RPBE against r²SCAN+rVV10": {"on_each_member's_sign": {"agree": 4, "disagree": 0}, "on_each_pair's_order": {"agree": 4, "disagree": 1, "too_close_to_tell": 1}, "mean_difference": -0.065, "mean_absolute_difference_as_percent_of_the_mean_size": 15.4, "mean_absolute_difference_in_changes_between_members_as_percent_of_their_mean_size": 85.3}, "ωB97M-V on a cluster against r²SCAN+rVV10": {"on_each_member's_sign": {"agree": 3, "disagree": 0}, "on_each_pair's_order": {"agree": 3, "disagree": 0}, "mean_difference": -0.0333, "mean_absolute_difference_as_percent_of_the_mean_size": 6.4, "mean_absolute_difference_in_changes_between_members_as_percent_of_their_mean_size": 39.5}}}, {"quantity": "the reaction energy, in eV", "methods_and_checks": [{"for": ["at the two atoms of one dimer (bare Ge and bare B)", "at the two atoms of one dimer (bare Ge and bare P)", "at the two atoms of one dimer (bare Ge and bare Sn)"], "about": "Plane-wave PAW DFT on slabs in the DFT code, with no zero-point terms. A learned potential proposed the structures, r²SCAN+rVV10 converged them, and any other method is a single point on those. This sort of step missed our check against measurements. Against 3 measured activation energies of hydrides' and HCl's sticking on Si(001) and Ge(001), with zero-point terms added and the lowest of our mechanisms for each, r²SCAN+rVV10 was off by 0.33 eV on average (98% of their mean size), and too low in each. On the same structures the error was 0.26 eV (77%) in HSE06-D3(BJ), 0.21 eV (62%) in rev-vdW-DF2, 0.19 eV (57%) in RPBE. An apparent activation energy of sticking is only a rough measure of the saddle's energy from the gas. RPBE has no dispersion term, so can put a state that dispersion binds, as it does a large adsorbed molecule, far too high. The methods' agreement is therefore also counted without it."}, {"for": ["at the two atoms of one dimer (bare Ge and bare Ga)", "at the two atoms of one dimer (bare Ge and bare Ge)", "at the two atoms of one dimer (bare Ge and bare Si)"], "about": "Plane-wave PAW DFT on slabs in the DFT code, with no zero-point terms. A learned potential proposed the structures, r²SCAN+rVV10 converged them, and any other method is a single point on those. This sort of step missed our check against measurements. Against 3 measured activation energies of hydrides' and HCl's sticking on Si(001) and Ge(001), with zero-point terms added and the lowest of our mechanisms for each, r²SCAN+rVV10 was off by 0.33 eV on average (98% of their mean size), and too low in each. On the same structures the error was 0.26 eV (77%) in HSE06-D3(BJ), 0.21 eV (62%) in rev-vdW-DF2, 0.19 eV (57%) in RPBE. An apparent activation energy of sticking is only a rough measure of the saddle's energy from the gas. RPBE has no dispersion term, so can put a state that dispersion binds, as it does a large adsorbed molecule, far too high. The methods' agreement is therefore also counted without it. A value “on a cluster” is a hybrid's on the slab, corrected to the named method on a cluster that is cut from it, and so isn't independent of that hybrid's."}], "members": [{"member": "at the two atoms of one dimer (bare Ge and bare B)", "note": "Its own record lists a doubt.", "r²SCAN+rVV10": 0.07, "HSE06-D3(BJ)": 0.03, "rev-vdW-DF2": 0.1, "RPBE": 0.31}, {"member": "at the two atoms of one dimer (bare Ge and bare Ga)", "r²SCAN+rVV10": 0.63, "HSE06-D3(BJ)": 0.66, "rev-vdW-DF2": 0.73, "RPBE": 0.9, "ωB97M-V on a cluster": 0.58}, {"member": "at the two atoms of one dimer (bare Ge and bare Ge)", "r²SCAN+rVV10": 0.58, "HSE06-D3(BJ)": 0.63, "rev-vdW-DF2": 0.8, "RPBE": 0.99, "ωB97M-V on a cluster": 0.53}, {"member": "at the two atoms of one dimer (bare Ge and bare P)", "note": "Its own record lists a doubt. Its largest rise ends at a product far above its lowest.", "r²SCAN+rVV10": 0.74, "HSE06-D3(BJ)": 0.68, "rev-vdW-DF2": 0.72, "RPBE": 0.92}, {"member": "at the two atoms of one dimer (bare Ge and bare Si)", "r²SCAN+rVV10": 0.23, "HSE06-D3(BJ)": 0.28, "rev-vdW-DF2": 0.45, "RPBE": 0.63, "ωB97M-V on a cluster": 0.16}, {"member": "at the two atoms of one dimer (bare Ge and bare Sn)", "r²SCAN+rVV10": 0.85, "HSE06-D3(BJ)": 0.91, "rev-vdW-DF2": 0.97, "RPBE": 1.15}], "agreement": {"margin": 0.03, "all methods but RPBE and ωB97M-V on a cluster": {"on_each_member's_sign": {"agree": 5, "disagree": 0, "too_close_to_tell": 1}, "on_each_pair's_order": {"agree": 12, "disagree": 2, "too_close_to_tell": 1}}, "all methods": {"on_each_member's_sign": {"agree": 5, "disagree": 0, "too_close_to_tell": 1}, "on_each_pair's_order": {"agree": 12, "disagree": 2, "too_close_to_tell": 1}}, "HSE06-D3(BJ) against r²SCAN+rVV10": {"on_each_member's_sign": {"agree": 5, "disagree": 0, "too_close_to_tell": 1}, "on_each_pair's_order": {"agree": 13, "disagree": 0, "too_close_to_tell": 2}, "mean_difference": 0.015, "mean_absolute_difference_as_percent_of_the_mean_size": 9.4, "mean_absolute_difference_in_changes_between_members_as_percent_of_their_mean_size": 16.2}, "rev-vdW-DF2 against r²SCAN+rVV10": {"on_each_member's_sign": {"agree": 6, "disagree": 0}, "on_each_pair's_order": {"agree": 12, "disagree": 2, "too_close_to_tell": 1}, "mean_difference": 0.112, "mean_absolute_difference_as_percent_of_the_mean_size": 22.9, "mean_absolute_difference_in_changes_between_members_as_percent_of_their_mean_size": 32.7}, "RPBE against r²SCAN+rVV10": {"on_each_member's_sign": {"agree": 6, "disagree": 0}, "on_each_pair's_order": {"agree": 12, "disagree": 2, "too_close_to_tell": 1}, "mean_difference": 0.3, "mean_absolute_difference_as_percent_of_the_mean_size": 58.1, "mean_absolute_difference_in_changes_between_members_as_percent_of_their_mean_size": 30.3}, "ωB97M-V on a cluster against r²SCAN+rVV10": {"on_each_member's_sign": {"agree": 3, "disagree": 0}, "on_each_pair's_order": {"agree": 3, "disagree": 0}, "mean_difference": -0.0567, "mean_absolute_difference_as_percent_of_the_mean_size": 11.8, "mean_absolute_difference_in_changes_between_members_as_percent_of_their_mean_size": 5.0}}}, {"quantity": "the adsorption energy, in eV", "methods_and_checks": [{"for": ["at the two atoms of one dimer (bare Ge and bare Ga)", "at the two atoms of one dimer (bare Ge and bare Ge)", "at the two atoms of one dimer (bare Ge and bare Si)"], "about": "Plane-wave PAW DFT on slabs in the DFT code, with no zero-point terms. A learned potential proposed the structures, r²SCAN+rVV10 converged them, and any other method is a single point on those. This sort of step missed our check against measurements. Against 3 measured activation energies of hydrides' and HCl's sticking on Si(001) and Ge(001), with zero-point terms added and the lowest of our mechanisms for each, r²SCAN+rVV10 was off by 0.33 eV on average (98% of their mean size), and too low in each. On the same structures the error was 0.26 eV (77%) in HSE06-D3(BJ), 0.21 eV (62%) in rev-vdW-DF2, 0.19 eV (57%) in RPBE. An apparent activation energy of sticking is only a rough measure of the saddle's energy from the gas. RPBE has no dispersion term, so can put a state that dispersion binds, as it does a large adsorbed molecule, far too high. The methods' agreement is therefore also counted without it. A value “on a cluster” is a hybrid's on the slab, corrected to the named method on a cluster that is cut from it, and so isn't independent of that hybrid's."}, {"for": ["at the two atoms of one dimer (bare Ge and bare P)", "at the two atoms of one dimer (bare Ge and bare Sn)"], "about": "Plane-wave PAW DFT on slabs in the DFT code, with no zero-point terms. A learned potential proposed the structures, r²SCAN+rVV10 converged them, and any other method is a single point on those. This sort of step missed our check against measurements. Against 3 measured activation energies of hydrides' and HCl's sticking on Si(001) and Ge(001), with zero-point terms added and the lowest of our mechanisms for each, r²SCAN+rVV10 was off by 0.33 eV on average (98% of their mean size), and too low in each. On the same structures the error was 0.26 eV (77%) in HSE06-D3(BJ), 0.21 eV (62%) in rev-vdW-DF2, 0.19 eV (57%) in RPBE. An apparent activation energy of sticking is only a rough measure of the saddle's energy from the gas. RPBE has no dispersion term, so can put a state that dispersion binds, as it does a large adsorbed molecule, far too high. The methods' agreement is therefore also counted without it."}], "members": [{"member": "at the two atoms of one dimer (bare Ge and bare Ga)", "r²SCAN+rVV10": -0.36, "HSE06-D3(BJ)": -0.44, "rev-vdW-DF2": -0.31, "RPBE": 0.15, "ωB97M-V on a cluster": -0.4}, {"member": "at the two atoms of one dimer (bare Ge and bare Ge)", "r²SCAN+rVV10": -0.31, "HSE06-D3(BJ)": -0.41, "rev-vdW-DF2": -0.3, "RPBE": 0.19, "ωB97M-V on a cluster": -0.4}, {"member": "at the two atoms of one dimer (bare Ge and bare P)", "note": "Its own record lists a doubt. Its largest rise ends at a product far above its lowest.", "r²SCAN+rVV10": -0.24, "HSE06-D3(BJ)": -0.32, "rev-vdW-DF2": -0.23, "RPBE": 0.18}, {"member": "at the two atoms of one dimer (bare Ge and bare Si)", "r²SCAN+rVV10": -0.3, "HSE06-D3(BJ)": -0.36, "rev-vdW-DF2": -0.26, "RPBE": 0.11, "ωB97M-V on a cluster": -0.33}, {"member": "at the two atoms of one dimer (bare Ge and bare Sn)", "r²SCAN+rVV10": -0.33, "HSE06-D3(BJ)": -0.43, "rev-vdW-DF2": -0.29, "RPBE": 0.23}], "agreement": {"margin": 0.03, "all methods but RPBE and ωB97M-V on a cluster": {"on_each_member's_sign": {"agree": 5, "disagree": 0}, "on_each_pair's_order": {"agree": 4, "disagree": 0, "too_close_to_tell": 6}}, "all methods": {"on_each_member's_sign": {"agree": 0, "disagree": 5}, "on_each_pair's_order": {"agree": 0, "disagree": 4, "too_close_to_tell": 6}}, "HSE06-D3(BJ) against r²SCAN+rVV10": {"on_each_member's_sign": {"agree": 5, "disagree": 0}, "on_each_pair's_order": {"agree": 5, "disagree": 0, "too_close_to_tell": 5}, "mean_difference": -0.084, "mean_absolute_difference_as_percent_of_the_mean_size": 27.3, "mean_absolute_difference_in_changes_between_members_as_percent_of_their_mean_size": 37.0}, "rev-vdW-DF2 against r²SCAN+rVV10": {"on_each_member's_sign": {"agree": 5, "disagree": 0}, "on_each_pair's_order": {"agree": 4, "disagree": 0, "too_close_to_tell": 6}, "mean_difference": 0.03, "mean_absolute_difference_as_percent_of_the_mean_size": 9.7, "mean_absolute_difference_in_changes_between_members_as_percent_of_their_mean_size": 40.7}, "RPBE against r²SCAN+rVV10": {"on_each_member's_sign": {"agree": 0, "disagree": 5}, "on_each_pair's_order": {"agree": 2, "disagree": 2, "too_close_to_tell": 6}, "mean_difference": 0.48, "mean_absolute_difference_as_percent_of_the_mean_size": 155.8, "mean_absolute_difference_in_changes_between_members_as_percent_of_their_mean_size": 144.4}, "ωB97M-V on a cluster against r²SCAN+rVV10": {"on_each_member's_sign": {"agree": 3, "disagree": 0}, "on_each_pair's_order": {"agree": 1, "disagree": 0, "too_close_to_tell": 2}, "mean_difference": -0.0533, "mean_absolute_difference_as_percent_of_the_mean_size": 16.5, "mean_absolute_difference_in_changes_between_members_as_percent_of_their_mean_size": 100.0}}}]}